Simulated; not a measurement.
{"formula": "CsRb3Np2S6", "space_group": "C2/m", "property": "electric field gradients and quadrupole couplings", "method": {"name": "r²SCAN+rVV10", "program": "dft", "known_error": "In our tests on 74 crystals, none a known magnet or with a U, 83 quadrupole couplings lay typically 10% from the measured ones, but small ones can be far off, and in four salts with nearly degenerate d orbitals Fe's Mössbauer splittings were mostly 1.6 to 3 times too large."}, "notes": ["The gradients are for atoms at rest. Vzz is the tensor's principal value of largest size. A coupling is the size of eQVzz/h, for the isotope's tabulated quadrupole moment Q (Stone, IAEA, INDC(NDS)-0833, 2021). A site's number counts its element's sites in the structure's order.", "Spin–orbit coupling is left out, which can move the gradients at and beside Np. In our tests it moved some heavy elements' by next to nothing, and Bi's in Bi₂Se₃ by over half.", "The gradients are those of the magnetic state, whose order, uneven filling of the orbitals or slight distortion can give a site a gradient or an asymmetry that the structure's symmetry forbids. Where it makes a site's atoms differ, the largest is given. An NQR line leaves out the hyperfine field of that order, which would split it.", "The remaining notes are on the crystal's structure and ground state.", "A partly filled 5f shell has several states in r²SCAN, and a calculation can end in one that is up to 0.1 eV per atom above the lowest, with another gap and another ranking of the magnetic orders.", "The ground state's moments on neptunium are the spins alone, without the orbital moments that spin–orbit coupling brings. The real moments on neptunium, and their order, may be quite different, or they may vanish.", "r²SCAN puts the filled 5f levels of neptunium too high and the empty ones too low, so the real gap may be much wider than r²SCAN's.", "With spin–orbit coupling a gap in r²SCAN+rVV10 is usually too narrow, so it needn't be nearer the real one than the gap without.", "r²SCAN+rVV10 can choose the wrong magnetic order, or give one to a crystal that really has none."], "values": {"sites": {"Cs": {"Vzz_1e21_V_per_m2": -18.1, "asymmetry": 0.65, "isotope": "133Cs", "quadrupole_coupling_size_MHz": 1.5, "highest_NQR_line_MHz": 0.307}, "Rb1": {"Vzz_1e21_V_per_m2": 9.82, "asymmetry": 0.55, "Vzz_axis": "at 81° to its shortest bond (to S)", "isotope": "87Rb", "quadrupole_coupling_size_MHz": 31.7, "highest_NQR_line_MHz": 16.6}, "Rb2": {"Vzz_1e21_V_per_m2": 4.39, "asymmetry": 0.23, "Vzz_axis": "along b", "isotope": "87Rb", "quadrupole_coupling_size_MHz": 14.2, "highest_NQR_line_MHz": 7.14}, "Np": {"Vzz_1e21_V_per_m2": null}, "S1": {"Vzz_1e21_V_per_m2": -2.11, "asymmetry": 0.43, "isotope": "33S", "quadrupole_coupling_size_MHz": 3.55, "highest_NQR_line_MHz": 1.83}, "S2": {"Vzz_1e21_V_per_m2": -0.79, "asymmetry": 0.13, "isotope": "33S", "quadrupole_coupling_size_MHz": 1.32, "highest_NQR_line_MHz": 0.661}, "S3": {"Vzz_1e21_V_per_m2": 1.43, "asymmetry": 0.58, "isotope": "33S", "quadrupole_coupling_size_MHz": 2.41, "highest_NQR_line_MHz": 1.27}}}, "structure": {"cell": {"a": 19.477, "b": 4.197, "c": 9.259, "beta": 103.68}, "sites": [["Cs", "2a", 0, 0, 0], ["Rb", "2c", 0, 0, 0.5], ["Rb", "4i", 0.3471, 0, 0.1623], ["Np", "4i", 0.3265, 0, 0.6584], ["S", "4i", 0.1802, 0, 0.1523], ["S", "4i", 0.181, 0, 0.5507], ["S", "4i", 0.4603, 0, 0.7172]], "relaxed_in": "r²SCAN+rVV10", "starting_structure": "a calculated one from the Alexandria database"}, "ground_state": {"method": "r²SCAN+rVV10", "program": "dft", "energy_above_hull_meV_per_atom": 44, "magnetic_order": "antiferromagnetic"}, "notes_on_the_results": {"notes": ["In 10²¹ V/m², Vzz comes out as +16.5 (asymmetry 0.64) at Np. That isn't given as a value, since the f shell may be partly filled, and this calculation can't be relied on for which of its orbitals are filled."]}, "run_times": {"this_property": ["r²SCAN+rVV10 single point with electric field gradients (24 atoms, 60 k-points, spin-polarised): 19 min on 16 vCPUs (Intel Xeon)."]}}